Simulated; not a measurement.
{"formula": "La3InSe6", "space_group": "Cmc2_1", "property": "piezoelectric response", "method": {"name": "r²SCAN+rVV10, from the Berry phases and stresses of strained cells, the Born charges and the vibrations at Γ, at 0 K, with the response to a field in r²SCAN", "program": "dft", "known_error": "In our tests of r²SCAN on three crystals like wurtzite, d₃₃ was 2 to 20% from the measured one, and a soft crystal's coefficients, or those whose electrons' and atoms' parts largely cancel, can be much further off."}, "notes": ["The coefficients are the independent ones of one domain, in Voigt's notation, with x along a and y in the plane of a and b. e is for a held strain, and d for a free crystal. Both change sign in the inverted crystal.", "The remaining notes are on the crystal's structure and ground state.", "The gap in r²SCAN+rVV10 is typically 20 to 30% too narrow, by our tests."], "caution": "Some of these results are doubtful; see the notes after them.", "structure": {"cell": {"a": 11.665, "b": 14.487, "c": 7.104}, "sites": [["La", "4a", 0, 0.0991, 0], ["La", "8b", 0.1852, 0.4011, 0.0869], ["In", "4a", 0, 0.3006, 0.6232], ["Se", "4a", 0, 0.2793, 0.2651], ["Se", "4a", 0, 0.4656, 0.7785], ["Se", "8b", 0.1617, 0.0293, 0.2925], ["Se", "8b", 0.1713, 0.2331, 0.8114]], "relaxed_in": "r²SCAN+rVV10", "starting_structure": "a calculated one from the Open Quantum Materials Database"}, "values": {"largest_longitudinal_e_C_per_m2": 0.06, "largest_longitudinal_d_pC_per_N": 1.5, "largest_shear_d_pC_per_N": 3.2, "size_of_hydrostatic_d_pC_per_N": 0.3, "largest_longitudinal_g_mV_m_per_N": 12.0, "largest_thickness_coupling_k2_percent": 0.0, "largest_shear_thickness_coupling_k2_percent": 0.1, "largest_clamped_film_e31f_C_per_m2": 0.09, "largest_harvesting_figure_GPa": 0.06, "e_C_per_m2": {"e15": 0.06, "e24": 0.02, "e31": -0.01, "e32": -0.07, "e33": 0.05}, "d_pC_per_N": {"d15": 3.2, "d24": 1.1, "d31": 0.0, "d32": -1.3, "d33": 1.0}, "elastic_constants_GPa": {"C11": 94.1, "C12": 32.3, "C13": 37.0, "C22": 78.9, "C23": 31.1, "C33": 96.2, "C44": 18.3, "C55": 17.7, "C66": 17.8}}, "ground_state": {"method": "r²SCAN+rVV10", "program": "dft", "energy_above_hull_meV_per_atom": 29, "magnetic_order": "none"}, "notes_on_the_results": {"notes": ["The longitudinal e is largest in size along (x, y, z) = (0.57, 0.00, 0.82), at +0.06 C/m². Of that, +0.02 comes from the electrons with the atoms held, and +0.04 from the atoms' shifts.", "A plate's most nearly longitudinal thickness vibration has a coupling k² of under 0.1%, however the plate is cut. A shear thickness vibration's k² is up to 0.1%, with the normal along a. Its motion is along (x, y, z) = (0.00, 0.00, 1.00), with an e of 0.06 C/m² in size and a stiffness at zero field of 17.7 GPa. The static permittivity along that normal is 13.9.", "In a film that its substrate holds in the plane, the transverse coefficient e₃₁,f, which is the charge on its faces for a stretch in the plane, is up to 0.09 C/m² in size, with the film's normal along c. With that normal, e₃₁,f is −0.09 C/m² for a stretch along (x, y, z) = (0.00, 1.00, 0.00), against −0.03 for one across that. Of the −0.09, −0.20 comes from the electrons with the atoms held, and +0.11 from the atoms' shifts, to which the vibration at 140 cm⁻¹ (71% Se and 29% La, by kinetic energy) gives +0.14. The harvesting figure e₃₁,f²/ε is up to 0.06 GPa, with the normal along c, where the film's relative permittivity is 13.7.", "In size, the largest longitudinal d is 1.5 pC/N, along (x, y, z) = (0.72, 0.00, 0.69). The largest voltage coefficient g of a plate with electrodes on its faces, which is d over the free crystal's permittivity, both along its normal, is 12.0 mV m/N, along (x, y, z) = (0.72, 0.00, 0.70). The largest shear coefficient of any cut is 3.2 pC/N in size, with the field along a, and the shear in a plane that contains the field. The hydrostatic coefficient, which is the polarisation that an equal pressure on all sides gives, is 0.3 pC/N in size. For a field along the polar axis, in whichever sense gives the larger result, the least of the three principal strain coefficients is −1.0 pC/N.", "No total e here reaches 0.1 C/m², and two programs' values can differ by 0.02 C/m², so e and the figures that follow from it are rough.", "The remaining notes are on the crystal's structure and ground state.", "The crystal lies 29 meV per atom above another structure of this formula, one built by analogy with a form of Pr₃InSe₆, in space group Pnnm."]}, "run_times": {"this_property": ["r²SCAN+rVV10 finite-difference Γ-point phonons with their ground state (20 atoms, 32 k-points): 7.8 min on 16 vCPUs (Intel Xeon).", "r²SCAN DFPT permittivity and Born charges with their ground state (20 atoms, 32 k-points, further k-points of its own for the field's response): 53 s on 16 vCPUs (Intel Xeon).", "r²SCAN+rVV10 single point with Berry-phase polarisation (20 atoms, 36 k-points): 71 s on 4 vCPUs (Intel Xeon).", "r²SCAN+rVV10 single point with Berry-phase polarisation, 6 runs (20 atoms, 36 k-points): 19 to 40 s each on 16 vCPUs (Intel Xeon), summing to 2.7 min.", "Together these used 3.1 vCPU-hours."]}}